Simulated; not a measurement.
{"formula": "CoCl2", "space_group": "R-3m", "property": "one free layer's structure and bands, and the energy to peel it off the crystal", "method": {"name": "r²SCAN+U+rVV10 (U = 2.3 eV on Co), with HSE06 for the gap that is marked so", "program": "dft", "known_error": "Layers with moments or a Hubbard U are all but untested against measurement, and in our tests of r²SCAN+rVV10 on others its exfoliation energies lay within the wide scatter of measurements for three crystals and 35% under the one measurement for a fourth, the gaps of 11 monolayers were on average a fifth narrower than tunnelling spectra give on a substrate (which itself narrows them), and the ionisation energies of three dichalcogenides were within 0.15 eV of the usual values on a substrate, so that with the narrow gaps their affinities came out 0.4 to 0.6 eV too large, while wide-gap BN's ionisation energy was 1.5 eV too small. Those tests were all without HSE06."}, "notes": ["The layer's gap and levels depend on the Hubbard U, and on the program: in our tests on three such layers, two programs' gaps differed by 0.03 to 0.5 eV.", "The layer's values leave out spin–orbit coupling.", "The free layer keeps the order of spins that it has within the crystal, though the crystal as a whole is antiferromagnetic, and no other was tried.", "The shortest contact between the crystal's layers is Cl–Cl.", "The layer was relaxed with about 14 Å of vacuum between its images, keeping its symmetry, and wasn't tested for distortions or unstable vibrations. Its cell is converged to about 0.3% by its stress, with any steps made between relaxations in fixed cells.", "The space group and the ground state are the bulk crystal's, as are the sizes of the errors in the later notes, though their warnings about the method hold for the layer too.", "The remaining notes are on the crystal's structure and ground state.", "In our tests on five chlorides and bromides, the gap in r²SCAN with a U was up to 1.5 eV too narrow.", "r²SCAN+U+rVV10 can choose the wrong magnetic order, or give one to a crystal that really has none."], "caution": "Some of these results are doubtful; see the notes after them.", "structure": {"free_layer": {"layer_group_in_its_standard_setting": "p-3m1", "cell": {"a": 3.555, "b": 3.555, "gamma": 120.0}, "columns": ["element", "x", "y", "height_Å", "moment_within_its_sphere_μB"], "atoms": [["Co", 0.0, 0.0, 0.0, 2.67], ["Cl", 0.3333, 0.6667, -1.332, 0.11], ["Cl", 0.6667, 0.3333, 1.332, 0.11]], "relaxed_in": "r²SCAN+U+rVV10 (U = 2.3 eV on Co)"}, "bulk_crystal": {"cell": {"a": 3.555, "c": 17.174}, "sites": [["Co", "3a", 0, 0, 0], ["Cl", "6c", 0, 0, 0.2559]], "relaxed_in": "r²SCAN+U+rVV10 (U = 2.3 eV on Co)", "starting_structure": "a measured one from the Crystallography Open Database"}}, "values": {"exfoliation_energy_meV_per_Å2": 13.5, "exfoliation_energy_meV_per_atom": 49, "layer_band_gap_eV": 3.16, "layer_gap_is_direct": false, "layer_least_direct_gap_within_one_spin_eV": 3.52, "layer_valence_top_at": "Γ", "layer_conduction_bottom_at": "K", "layer_band_gap_hse06_eV": 4.22, "layer_ionisation_energy_eV": 7.71, "layer_electron_affinity_eV": 4.55, "layer_magnetic_order": "ferromagnetic", "layer_net_moment_μB_per_formula_unit": 3.0, "layer_thickness_between_outermost_nuclei_Å": 2.66, "layer_strain_when_freed_percent": 0.0, "layer_spacing_in_the_crystal_Å": 5.72, "shortest_contact_between_layers_Å": 3.69}, "ground_state": {"method": "r²SCAN+U+rVV10", "program": "dft", "energy_above_hull_meV_per_atom": 0, "magnetic_order": "antiferromagnetic"}, "notes_on_the_results": {"notes": ["The edges of the layer's gap belong to opposite spins.", "Where the edges lie is less sure than the gap, since other valleys may come close.", "In HSE06, by the DFT code, at the same positions and without spin–orbit coupling, the layer's gap is 4.22 eV. The crystal's gap in HSE06 is 4.23 eV.", "Its electrons with a Hubbard U keep the orbitals that they fill in the crystal."]}, "run_times": {"this_property": ["r²SCAN+U+rVV10 single point, 5 runs (spin-polarised): from 11 s to 22 s (both of those: 3 atoms, 49 k-points, cell with vacuum) on 4 vCPUs, summing to 92 s.", "r²SCAN+U+rVV10 single point (6 atoms, 147 k-points, spin-polarised): 9 s on 16 vCPUs (AMD EPYC).", "r²SCAN+U+rVV10 relaxation in a fixed cell, 2 runs (3 atoms, 49 k-points, spin-polarised, cell with vacuum): 15 s (4 steps) and 16 s (3 steps) on 4 vCPUs (AMD EPYC).", "r²SCAN+U+rVV10 single point with band energies, 2 runs (3 atoms, 49 k-points, spin-polarised, cell with vacuum): 10 s (bands at 14 k-points) and 22 s (bands at 40 k-points) on 4 vCPUs (AMD EPYC).", "HSE06 single point with band energies, 2 runs (spin-polarised): 7 s (3 atoms, 36 k-points, bands at 2 k-points, cell with vacuum) and 15 s (6 atoms, 49 k-points, bands at 3 k-points) on 16 vCPUs (AMD EPYC).", "Together these used 19 vCPU-minutes."]}}